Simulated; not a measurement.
{"formula": "GaTeI", "space_group": "Pmn2_1", "property": "spin–orbit splittings at the band edges", "method": {"name": "r²SCAN with spin–orbit coupling", "program": "dft", "known_error": "In our tests on 11 semiconductors with no atom heavier than tellurium, r²SCAN's split-off energies were typically 5% under the measured ones (in Carrier and Wei, arXiv:cond-mat/0403409), while its gaps are usually too narrow, and its spin splittings have had only one test against measurement (Sakano et al., arXiv:1205.3005)."}, "notes": ["The bands, and so the gap, were made self-consistent with spin–orbit coupling, with no atom moved.", "Coordinates of k are in the reciprocal axes of the conventional cell.", "The remaining notes are on the crystal's structure and ground state.", "The gap in r²SCAN+rVV10 is typically 20 to 30% too narrow, by our tests.", "With spin–orbit coupling a gap in r²SCAN+rVV10 is usually too narrow, so it needn't be nearer the real one than the gap without."], "caution": "Some of these results are doubtful; see the notes after them.", "structure": {"cell": {"a": 4.151, "b": 8.437, "c": 5.968}, "sites": [["Ga", "2a", 0, 0.1152, 0], ["Te", "2a", 0, 0.8476, 0.2257], ["I", "2a", 0, 0.3629, 0.2396]], "relaxed_in": "r²SCAN+rVV10", "starting_structure": "a calculated one from the Alexandria database"}, "values": {"r²SCAN_gap_without_the_coupling_eV": 1.78, "r²SCAN_gap_with_the_coupling_eV": 1.52, "valence_top_at": "near k = (0.01, 0, 0)", "conduction_bottom_at": "near k = (0.01, 0, 0.43)", "valence_spin_splitting_meV": 17, "valence_spin_splitting_coefficient_α_eV_Å": 0.55, "conduction_spin_splitting_meV": 22}, "ground_state": {"method": "r²SCAN+rVV10", "program": "dft", "energy_above_hull_meV_per_atom": 0, "magnetic_order": "none"}, "notes_on_the_results": {"notes": ["Without the coupling, the valence edge at Γ has three levels within 332 meV. With it, the second pair of levels there lies 257 meV lower than the first, and the third 572 meV lower. The closest fit to one threefold level has a split-off energy of 379 meV. That doesn't count as a value, since levels so far apart may be unrelated, and fit by chance.", "Without the coupling, the conduction edge isn't a threefold level that lies clear of the other bands, so it gets no split-off energy.", "Spins at the valence edge: the band's two branches lie 17 meV apart. The edge lies 0.016 Å⁻¹ from Γ, where time reversal makes them meet, and 4.3 meV higher than the band there. Near Γ they part by 2αk, with a linear coefficient α of 0.55 eV Å along [1 0 0] and next to nothing across it. The spins keep mostly to one axis, along [0 1 0]. Their component along it makes up 100% of their squared length, with each direction of k weighted by its splitting squared. Rashba's pattern makes up 51% of the spins' squared length, with the same weights.", "Spins at the conduction edge: the band's two branches lie 22 meV apart. The edge lies 0.078 Å⁻¹ from the zone-boundary point k = (0, 0, 0.5), where time reversal makes them meet, and 52 meV lower than the band there. That is more than the splitting, so the edge has been moved by something else, and no linear coefficient describes it."]}, "run_times": {"this_property": ["r²SCAN single point, 2 runs (6 atoms): 14 s (48 k-points) and 30 s (200 k-points) on 4 vCPUs (Intel Xeon).", "r²SCAN single point with band energies, 2 runs (6 atoms, 48 k-points): 16 s (bands at 15 k-points) and 30 s (bands at 81 k-points) on 4 vCPUs (Intel Xeon).", "r²SCAN+SOC single point with band energies (6 atoms, 48 k-points, with a search for the band edges over many further k-points): 35 s on 16 vCPUs (Intel Xeon).", "Together these used 15 vCPU-minutes."]}}